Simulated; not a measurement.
{"formula": "NiIrP", "space_group": "F-43m", "property": "relaxed structure and formation energy", "method": {"name": "r²SCAN", "program": "our DFT code", "known_error": "On compounds other than oxides and halides in our tests, it missed measured formation enthalpies by 0.06 eV per atom and volumes by 1.6% on average. Its competing phases and elements may have used one too. Put on one zero, their energies agreed within 0.13 meV per atom in nine of ten, but about one magnetic run in fifty ended in another state."}, "notes": ["A learned potential took the relaxation's first steps, and DFT finished it. No distortion of lower symmetry was looked for, except any that an order of spins or orbitals brings, so the crystal may be unstable against one.", "The values with spin–orbit coupling rest on a further run, with no atom moved. All the others leave it out. In our tests on six compounds, our DFT code and VASP differed by 0.01 eV per atom on average in the coupling's effect on the formation energy.", "The hull is built from a list of measured and predicted phases of these elements, in the same method. Most of those were relaxed by a learned potential and then loosely by DFT, which in a few left the potential's cell as it was.", "In our tests the cohesive energies of 22 transition metals missed by 0.4 eV per atom on average, and a compound carries its elements' errors in proportion.", "The states at the Fermi level are averaged over about 0.1 eV.", "The formation energy is relative to ferromagnetic fcc Ni, fcc Ir and black P (measured enthalpies usually start from red P or else from white P, which lies higher)."], "structure": {"cell": {"a": 5.387}, "sites": [["Ni", "4a", 0, 0, 0], ["Ir", "4b", 0.5, 0.5, 0.5], ["P", "4c", 0.25, 0.25, 0.25]], "relaxed_in": "r²SCAN", "before_relaxation": {"source": "a calculated one from the Alexandria database", "space_group": "F-43m", "cell": {"a": 5.437}, "sites": [["Ni", "4a", 0, 0, 0], ["Ir", "4b", 0.5, 0.5, 0.5], ["P", "4c", 0.25, 0.25, 0.25]]}}, "values": {"formation_energy_eV_per_atom": -0.521, "energy_above_hull_meV_per_atom": 0, "cohesive_energy_eV_per_atom": 5.57, "band_gap_eV": 0.0, "states_at_fermi_level_per_eV_per_atom": 0.5, "unenhanced_sommerfeld_coefficient_mJ_per_K2_per_mol_of_atoms": 1.18, "density_g_per_cm3": 11.97, "volume_Å3_per_atom": 13.03, "magnetic_order": "none", "formation_energy_with_spin_orbit_eV_per_atom": -0.507, "band_gap_with_spin_orbit_eV": 0.0, "states_at_fermi_level_with_spin_orbit_per_eV_per_atom": 0.52, "dimensions_of_bonding": 3, "is_polar": false, "nearest_neighbours_Å": {"Ir–P": 2.33, "Ni–P": 2.33}, "neighbours": {"Ni": "4 P at 2.33 Å and 6 Ir at 2.69 Å [NiP₄ tetrahedron]", "Ir": "4 P at 2.33 Å and 6 Ni at 2.69 Å [IrP₄ tetrahedron]", "P": "4 Ir at 2.33 Å and 4 Ni at 2.33 Å [PIr₄Ni₄ cube]"}, "shortest_distances_of_other_pairs_Å": {"Ni–Ni": 3.81, "Ir–Ir": 3.81}, "lowest_mixture_of_other_formulas": [{"formula": "Ir2P", "space_group": "Fm-3m", "share_of_atoms": 0.5, "formation_energy_eV_per_atom": -0.475, "structure_is_from": "the Materials Project"}, {"formula": "Ni2P", "space_group": "Fm-3m", "share_of_atoms": 0.5, "formation_energy_eV_per_atom": -0.524, "structure_is_from": "Alexandria"}], "energy_above_that_mixture_meV_per_atom": -21}, "notes_on_the_results": {"notes": ["Through its 4 P, Ni shares edges with 6 Ir, and corners with 12 Ni (Ni–P–Ni 109°) and 4 Ir. Through its 4 P, Ir shares edges with 6 Ni, and corners with 4 Ni and 12 Ir (Ir–P–Ir 109°).", "The Ni₂P in the mixture lies 33 meV per atom below a measured form, which is in space group P-62m (COD 1537576).", "Learned potentials relaxed some other structures of this formula and put them higher, and DFT didn't calculate them. The nearest are in space groups P4/nmm and P-62m, and are estimated to lie about 115 and 125 meV per atom higher.", "The relaxed crystal is itself among the listed phases, one from Alexandria.", "No lower state came from starting with parallel or opposed spins."]}, "run_times": {"relaxation_and_ground_state": ["The learned potential PET-OMat, first guess at the structure, which DFT may not use (3 atoms): 9 s on 4 vCPUs (AMD EPYC).", "Our DFT code, r²SCAN single point, 8 runs: from 5 s (3 atoms, 6×6×6 k-mesh, spin-polarised) to 13 s (6 atoms, 512 k-points, spin-polarised, light settings) on 4 vCPUs (AMD EPYC), summing to 60 s.", "Our DFT code, r²SCAN relaxation, 2 runs (3 atoms, 5 steps): 8 s (1,024 k-points) and 15 s (5,488 k-points) on 4 vCPUs (AMD EPYC).", "Our DFT code, r²SCAN single point with band energies (3 atoms, 10×10×10 k-mesh, bands at 177 k-points): 8 s on 4 vCPUs (AMD EPYC).", "Our DFT code, r²SCAN single point with density of states (3 atoms, 15×15×15 k-mesh): 8 s on 4 vCPUs (AMD EPYC).", "Our DFT code, r²SCAN+SOC single point with density of states (3 atoms, 15×15×15 k-mesh): 19 s on 4 vCPUs (AMD EPYC).", "Together these used 8.5 vCPU-minutes."]}}